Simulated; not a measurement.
{"step": "Ru(CH3)Cp(CO)2* → RuCp(CO)2* + CH3*", "covered_by": "(Cp)*, 3 in the cell, or 1.9 a nm²", "abbreviations": {"Cp": "cyclopentadienyl, C5H5"}, "face": "Ru(0001)", "about": "Part of a network of reactions for the thermal atomic layer deposition of Ru on itself. The slab was cut from the crystal at rev-vdW-DF2's lattice (a = 2.711, c = 4.276 Å), and is 6.4 Å thick, with its lowest 50% of atoms held. In rev-vdW-DF2's tests of this slab with Cl, CO and an adatom, a finer k-mesh than the energies' moved an energy of adsorption by up to 0.01 eV (0.5%), a wider cell (where the site was the same) by 0.01 eV (0.6%), and more held layers by 0.07 eV (3.3%), where the percentages are of those energies' mean size.", "method": "Plane-wave PAW DFT in our DFT code. rev-vdW-DF2 made the structures and vibrations, from starts that learned potentials proposed, and r²SCAN+rVV10, optB88-vdW and RPBE are single points on those structures. optB88-vdW is close kin to rev-vdW-DF2, so their agreement shows little. RPBE has no dispersion, so it binds large fragments too weakly, to the slab and to each other. A star marks what is adsorbed. Energies are electronic, with no zero-point energy unless they say so. PET-MAD ran with D3 dispersion. The slab is Ru100, with its lowest 50 atoms held, in a cell of 1.59 nm² by 25 Å, with a dipole correction. Its k-mesh is 2×2 shifted for structures and 3×3 shifted for energies, which are extrapolated from a Gaussian smearing of 0.2 eV. Each energy had a search for lower electronic states. rev-vdW-DF2's also tested for a magnet, and the other methods have spin only where it found one. In a bond or a structure the slab's atoms are marked (s) and the layer's (l), and z is from the slab's highest atom under the layer alone. Atoms count as bonded within 1.22 times the sum of their covalent radii plus 0.1 Å, and hollows of different stacking aren't told apart. Wavenumbers are with the slab held still, so by the reduced mass the stretch of a bond to one of its atoms is too low, by up to about half where that atom is much the lighter. The layer is held still too, so the stretch of a heavy atom's bond to one of its light atoms can be several times too low. The layer's copies are spectators, and whatever the equation names is added to them. Every structure has that same count, which stay whole on the slab but are arranged anew, and its energy is taken against the layer alone, as its own search arranged it, which needn't be the lowest way. What is added can squeeze the spectators into the rest of a small cell, which can cost more than on a wide face at this coverage. Only a metal atom that is added, bare or in a complex, may bond to spectators, and not if one of its ligands is their like. Any other bond to one counts as another species, and so as another step. Whether such a layer would form, or last at a process's temperature, isn't tested here. Each reactant and product is at its lowest found, in a cell of its own with the whole layer. But Ru(CH3)Cp(CO)2* was sought by landing the free molecule, so a lower form may lie behind a barrier. A path may pass through such a form, and the values still count from the given one.", "the_layer_alone_in_rev-vdW-DF2": {"copies_by_their_bonds": {"C to 1 Ru (×5)": 3}}, "search": "The learned potential PET-MAD began 18 scans and 40 guesses with the bonds half made, tried tops in 96 further arrangements of the spectators, and refined the lowest. DFT tried 3 of its lowest paths, and a lower one may exist. Moves between sites, of the spectators too, are taken to be faster than the step.", "known_errors": ["Against 15 barriers of small molecules on Ru, Rh, Ir and NiAl, derived from measurements (three are those of functionals that match molecular beams, one of them RPBE), the mean absolute error was 0.41 eV (46% of the mean size) in rev-vdW-DF2, 0.50 (55%) in r²SCAN+rVV10, 0.35 (39%) in optB88-vdW and 0.16 (18%) in RPBE. On average rev-vdW-DF2 put the 7 from the gas 0.56 eV (77%) too low, the 5 splittings on the surface 0.29 eV (31%) too low and the 3 recombinations 0.28 eV (22%) too high. In rev-vdW-DF2, 29 differences between them of over 0.2 eV (0.87 on average) were 58% off, and 86% had the right sign. So rev-vdW-DF2 missed our pass mark (0.2 eV and 25%, with differences under 50% off and 85% right in sign). RPBE met it. Trends between faces are barely tested. No measured case had a halogen, a precursor or a large ligand, or was on Mo or a silicide.", "In all 26 whole reactions that were checked against tabulated enthalpies (of metal halides, carbonyls and RuO₄), all four methods put the way from the gaseous precursor to the film too far uphill, by a mean 1.6 to 1.9 eV a molecule (47% to 57% of the mean size). Their spread doesn't show this error, and how it's shared among the steps is unknown.", "That check is of clean faces. Among spectators only two values were checked, water's binding among O on Ru and CO's barrier to burning among O on Rh (with 0.44 of a layer, against the measured 0.5), and the mean absolute error was 0.18 eV (20% of the mean size) in rev-vdW-DF2, 0.33 (37%) in r²SCAN+rVV10, 0.18 (21%) in optB88-vdW and 0.27 (30%) in RPBE. These are too few for a pass.", "A lower arrangement may exist. A fragment that is no step's reactant has seldom had such a start.", "Of 161 random states and tops on covered faces, a search twice as long from another seed found one lower by over 0.1 eV for 29 (18%), by 1.12 eV at most, and only a higher one for 25. It found one for 1 of the 2 that had none.", "In 14 random cases with no spin in the narrower cells, VASP's r²SCAN+rVV10 gave the saddles' heights over their two ends within 0.008 eV of this program's on average (1.0% of their mean size), and 0.04 eV at worst."], "outcome": "The top is a saddle that was converged on DFT's forces, with a negative curvature along its mode. DFT relaxations from its two sides gave the structures before and after it. Those could stop at 0.05 eV/Å, so either may be a shelf and no true minimum.", "top_above_the_reactants_eV": {"covered": {"rev-vdW-DF2": 0.63, "r²SCAN+rVV10": 0.64, "optB88-vdW": 0.69, "RPBE": 0.65, "range": "0.06 eV, 9% of their mean size (0.06 eV without RPBE)"}}, "top_above_the_free_molecule_eV": {"covered": {"rev-vdW-DF2": -2.23, "r²SCAN+rVV10": -2.73, "optB88-vdW": -2.05, "RPBE": 0.77, "range": "3.50 eV, 180% of their mean size (0.68 eV without RPBE)", "signs": "differ, but only by RPBE's"}, "clean": {"rev-vdW-DF2": -2.4, "r²SCAN+rVV10": -2.91, "optB88-vdW": -2.2, "RPBE": 0.02}}, "rise_of_the_top_from_the_clean_face_eV": {"rev-vdW-DF2": 0.17, "r²SCAN+rVV10": 0.17, "optB88-vdW": 0.15, "RPBE": 0.75, "range": "0.60 eV, 194% of their mean size (0.02 eV without RPBE)", "signs": "agree"}, "entrance": "PET-MAD pressed the molecule through the layer onto the slab and lifted it off in several ways, and DFT relaxed only the highest point of the lowest one or two, with the height of its centre held and springs that keep its bonds from stretching far, which can raise it. A point whose layer then moved by over 0.8 Å is passed over, so the easiest way in may be lower. It lay 4.1 Å from the slab, and at -0.25 eV against the free molecule in rev-vdW-DF2. So no clear barrier over the gas was seen, but the potential may hide one further in.", "rates": {"about": "By transition-state theory, at kT/h over the highest in free energy of the top and the two sides, with no tunnelling, diffusion or count of equivalent paths. Where two fragments meet, a constant is per site, and is to be multiplied by both coverages. The adsorbate's atoms vibrate harmonically on a rigid slab, with imaginary modes and those under 50 cm⁻¹ raised to that, which understates the entropy of what is loosely bound. They leave out the layer's own vibrations and the entropy of its arrangements. The products apart have no energy here, so no rise to them is counted.", "°C": [200, 300, 400], "forward": {"rev-vdW-DF2_zero_point_change_to_the_top_eV": -0.1, "rev-vdW-DF2_prefactor_over_the_top_at_300_°C_per_s": "5.4e+12", "log10_rate_constant_per_s": {"rev-vdW-DF2": [7.0, 8.1, 8.8], "r²SCAN+rVV10": [7.0, 8.0, 8.8], "optB88-vdW": [6.4, 7.6, 8.4], "RPBE": [6.9, 7.9, 8.7], "range": [0.6, 0.5, 0.4], "range_without_RPBE": [0.6, 0.5, 0.4]}}, "from_the_gas": {"about": "Of an ideal gas that is trapped at every collision, and then either leaves or takes this step, on 15 sites a nm². It assumes a free way to where the path begins, which may be a ready hole in the layer, so the real chance may be orders of magnitude lower.", "collisions_per_site_and_s_at_10_Pa": [5200.0, 4800.0, 4400.0], "log10_chance_per_collision_if_the_way_in_is_free": {"rev-vdW-DF2": [0.0, 0.0, 0.0], "r²SCAN+rVV10": [0.0, 0.0, 0.0], "optB88-vdW": [0.0, 0.0, 0.0], "RPBE": [-14.1, -12.8, -11.8], "range": [14.1, 12.8, 11.8], "range_without_RPBE": [0.0, 0.0, 0.0]}}}, "in_rev-vdW-DF2": {"apart": {"Ru(CH3)Cp(CO)2*": "Ru to 3 Ru; C to 3 Ru (×2); O to 1 Ru (×2)", "CH3*": "C to 3 Ru"}, "along_the_path": {"before": {"eV_against_the_top_on_the_structures_mesh": -0.64, "parting_Ru1–C2_Å": 2.19, "bonded": "Ru to 3 Ru; C to 3 Ru (×2); O to 1 Ru (×2)"}, "top": {"eV_against_the_top_on_the_structures_mesh": 0.0, "parting_Ru1–C2_Å": 2.46, "bonded": "Ru to 3 Ru; C to 1 Ru; C to 2 Ru; O to 1 Ru (×2); C to 3 Ru"}, "after": {"eV_against_the_top_on_the_structures_mesh": -1.38, "parting_Ru1–C2_Å": 3.69, "bonded": "Ru to 3 Ru; C to 3 Ru (×3); O to 1 Ru (×2)"}}, "at_the_top": {"bonds_to_the_slab_Å": {"Ru1–Ru(s)": [2.7, 2.81, 2.85], "C2–Ru(s)": [2.25], "C16–Ru(s)": [2.0, 2.19], "O17–Ru(s)": [2.21], "C18–Ru(s)": [2.06, 2.13, 2.21], "O19–Ru(s)": [2.15]}, "own_bonds_Å": {"Ru1–C2": 2.46, "C2–H4": 1.18, "Ru1–C6": 2.26, "Ru1–C8": 2.28, "C6–C8": 1.43, "Ru1–C10": 2.25, "C8–C10": 1.42, "Ru1–C12": 2.22, "C10–C12": 1.44, "Ru1–C14": 2.24, "C6–C14": 1.43, "C12–C14": 1.43, "Ru1–C16": 2.02, "C16–O17": 1.26, "Ru1–C18": 2.03, "C18–O19": 1.28}, "bader_charge_e": -1.24, "bader_charges_e": {"Ru1": 0.65, "C2": -0.29, "C6": -0.1, "C8": -0.08, "C10": -0.09, "C12": -0.1, "C14": -0.09, "C16": 0.38, "O17": -1.1, "C18": 0.26, "O19": -1.07}, "work_function_eV": {"the_layer_alone": 3.97, "with_it": 3.72}, "wavenumbers_cm-1": "365i 55 64 72 90 122 141 159 188 224 258 286 309 312 319 326 335 354 378 423 438 537 549 563 566 599 755 777 798 806 810 812 870 883 989 996 1041 1044 1094 1103 1242 1261 1283 1334 1337 1355 1387 1401 1407 2023 2973 3062 3124 3131 3138 3144 3152", "to_the_nearest_spectators_Å": ["O19–H(l) 2.15", "O17–H(l) 2.44", "O19–H(l) 2.53"], "structure_Å": "Ru1 0.00 0.00 2.33; C2 2.07 1.33 2.29; H3 1.62 2.12 2.91; H4 2.86 1.90 1.63; H5 2.68 0.63 2.88; C6 -1.49 -1.29 3.43; H7 -2.17 -1.96 2.92; C8 -0.19 -1.63 3.92; H9 0.30 -2.59 3.79; C10 0.39 -0.46 4.50; H11 1.38 -0.40 4.93; C12 -0.57 0.61 4.40; H13 -0.43 1.63 4.75; C14 -1.73 0.09 3.75; H15 -2.63 0.65 3.49; C16 -0.49 1.78 1.51; O17 -0.44 2.92 2.05; C18 1.44 -1.08 1.39; O19 2.44 -1.60 2.00; Ru(s) 0.04 -1.65 0.00; Ru(s) -1.36 0.78 0.01; Ru(s) 1.47 0.77 0.20; Ru(s) 0.06 3.17 -0.09; Ru(s) 2.85 -1.63 -0.11; H(l) 2.71 -3.69 2.45; H(l) 1.50 4.32 2.51; H(l) 4.92 -1.70 2.52"}}, "notes": ["In RPBE the reactant lies above the free molecule at this structure, so barriers and rates from that state mean little there."], "run_times": ["a search for a fragment's layers with the learned potential PET-MAD (180 atoms): 3,117 s on 16 vCPUs (AMD EPYC).", "anneals by molecular dynamics, and relaxations with a learned potential, and not DFT (130 atoms): 112 s on one shared H100.", "relaxations with a learned potential, and not DFT (130 atoms): 1 s on one shared H100.", "rev-vdW-DF2 relaxation of a slab in our DFT code, 4 runs (130 atoms): 353 to 556 s each on 16 vCPUs (AMD EPYC).", "rev-vdW-DF2 single point on a slab in our DFT code, with a search for lower electronic states, 3 runs (130 to 149 atoms): 96 to 3,757 s each on 16 vCPUs (AMD EPYC, Intel Xeon).", "a search for a fragment's poses with the learned potential PET-MAD (119 atoms): 1,992 s on 16 vCPUs (Intel Xeon).", "a search for a step's saddles with the learned potential PET-MAD, 2 runs (119 to 149 atoms): 2,286 to 3,124 s each on 16 vCPUs (AMD EPYC).", "a search for a fragment's poses among spectators with the learned potential PET-MAD (149 atoms): 1,845 s on 16 vCPUs (AMD EPYC).", "rev-vdW-DF2 search for a saddle and its ends in our DFT code, with the learned potential PET-MAD choosing the steps (149 atoms): 2,392 s on 16 vCPUs (AMD EPYC).", "r²SCAN+rVV10 single point on a slab in our DFT code, with a search for lower electronic states, 2 runs (130 to 149 atoms): 556 to 1,572 s each on 16 vCPUs (Intel Xeon).", "optB88-vdW single point on a slab in our DFT code, with a search for lower electronic states, 2 runs (130 to 149 atoms): 99 to 145 s each on 16 vCPUs (AMD EPYC).", "RPBE single point on a slab in our DFT code, with a search for lower electronic states, 2 runs (130 to 149 atoms): 84 to 92 s each on 16 vCPUs (AMD EPYC).", "rev-vdW-DF2 force constants of an adsorbate by finite differences in our DFT code, 4 runs (149 atoms): 862 to 3,989 s each on 16 vCPUs (AMD EPYC, Intel Xeon)."]}